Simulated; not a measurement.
{"formula": "Sc4Sn", "space_group": "Imma", "property": "relaxed structure and formation energy", "method": {"name": "r²SCAN", "program": "dft", "known_error": "On alloys and other crystals with few anions or none in our tests, it missed measured formation enthalpies by 0.05 eV per atom and volumes by 1.5% on average. Its competing phases and elements may have used any of our builds. Put on one zero, their energies agreed within 0.13 meV per atom in nine of ten, but about one magnetic run in fifty ended in another state."}, "notes": ["A learned potential took the relaxation's first steps, and DFT finished it. No distortion of lower symmetry was looked for, except any that an order of spins or orbitals brings, so the crystal may be unstable against one.", "The values with spin–orbit coupling rest on a further run, with no atom moved and the spins started along c. All the others leave it out.", "The hull is built from a list of measured and predicted phases of these elements, in the same method. Most of those were relaxed by a learned potential and then loosely by DFT, which in a few left the potential's cell as it was.", "In our tests the cohesive energies of 22 transition metals missed by 0.4 eV per atom on average, and a compound carries its elements' errors in proportion.", "The states at the Fermi level are averaged over about 0.1 eV.", "A label such as Sc1 counts that element's sites, in the structure's order.", "The formation energy is relative to hcp Sc (ferromagnetic in r²SCAN, unlike the real metal; the moments lower that metal by about 40 meV per Sc atom) and grey Sn.", "Our list of phases has no other structure of this formula, so none was compared.", "r²SCAN puts grey tin, the reference for Sn, about 0.1 eV per atom too far below white tin, the metal (against the real difference in Mehl et al., arXiv:2010.07168). So a metal's formation energy can be about 0.1 eV too high for each Sn atom, as our fit to measured intermetallics also finds, with a wide scatter. That changes its energy above the hull only where elemental Sn is a competing phase.", "r²SCAN can give a metal moments that are too large, or that the real one lacks, and can choose the wrong order."], "structure": {"cell": {"a": 4.97, "b": 6.167, "c": 15.055}, "sites": [["Sc", "4a", 0, 0, 0], ["Sc", "4e", 0, 0.25, 0.3993], ["Sc", "8h", 0, 0.0032, 0.1986], ["Sn", "4e", 0, 0.25, 0.612]], "relaxed_in": "r²SCAN", "before_relaxation": {"source": "a calculated one from the Alexandria database", "space_group": "Imma", "cell": {"a": 4.872, "b": 6.243, "c": 15.066}, "sites": [["Sc", "4a", 0, 0, 0], ["Sc", "4e", 0, 0.25, 0.3935], ["Sc", "8h", 0, 0.0003, 0.198], ["Sn", "4e", 0, 0.25, 0.6109]]}}, "values": {"formation_energy_eV_per_atom": -0.305, "energy_above_hull_meV_per_atom": 103, "cohesive_energy_eV_per_atom": 4.18, "band_gap_eV": 0.0, "states_at_fermi_level_per_eV_per_atom": 0.75, "unenhanced_sommerfeld_coefficient_mJ_per_K2_per_mol_of_atoms": 1.77, "density_g_per_cm3": 4.3, "volume_Å3_per_atom": 23.07, "magnetic_order": "ferromagnetic", "kind_of_order_is_decided_in_this_method": true, "net_moment_μB_per_formula_unit": 3.15, "formation_energy_with_spin_orbit_eV_per_atom": -0.304, "band_gap_with_spin_orbit_eV": 0.0, "states_at_fermi_level_with_spin_orbit_per_eV_per_atom": 0.77, "dimensions_of_bonding": 3, "is_polar": false, "nearest_neighbours_Å": {"Sc–Sc": 2.93, "Sc–Sn": 3.09}, "neighbours": {"Sc1": "8 Sc (2 at 2.99, 2 at 3.08 and 4 at 3.29 Å) and 4 Sn at 3.38 Å [cuboctahedron]", "Sc2": "3 Sn (2 at 3.09 and 1 at 3.20 Å) and 10 Sc (4 at 3.27, 4 at 3.29 and 2 at 3.38 Å)", "Sc3": "8 Sc at 2.93 to 3.38 Å and 3 Sn (2 at 3.21 and 1 at 3.25 Å)", "Sn": "13 Sc at 3.09 to 3.38 Å"}, "lowest_mixture_of_other_formulas": [{"formula": "Sc3Sn", "space_group": "P6_3/mmc", "share_of_atoms": 0.8, "formation_energy_eV_per_atom": -0.509, "structure_is_from": "the Materials Project"}, {"formula": "Sc", "share_of_atoms": 0.2}], "energy_above_that_mixture_meV_per_atom": 103}, "run_times": {"relaxation_and_ground_state": ["The learned potential PET-MAD, first guess at the structure, which DFT may not use (10 atoms): 11 s on 4 vCPUs (AMD EPYC).", "r²SCAN single point, 6 runs (10 atoms): from 15 s (200 k-points, light settings) to 58 s (200 k-points, spin-polarised, light settings) on 4 vCPUs (Intel Xeon), summing to 3.8 min.", "r²SCAN single point, 18 runs (spin-polarised): from 8 s (10 atoms, 200 k-points, light settings) to 2.5 min (40 atoms, 96 k-points, light settings) on 16 vCPUs, summing to 11 min.", "r²SCAN relaxation, 3 runs (spin-polarised): from 16 s (20 atoms, 80 k-points, 4 steps) to 23 s (10 atoms, 200 k-points, 5 steps) on 16 vCPUs, summing to 56 s.", "r²SCAN single point (10 atoms, 200 k-points, spin-polarised, light settings): 1.8 min on 16 vCPUs (Intel Xeon).", "r²SCAN single point with band energies (10 atoms, 384 k-points, bands at 220 k-points, spin-polarised): 19 s on 16 vCPUs (AMD EPYC).", "r²SCAN single point with density of states (10 atoms, 72 k-points, 576-point k-mesh for the density of states, spin-polarised): 18 s on 16 vCPUs (Intel Xeon).", "r²SCAN+SOC single point with density of states (10 atoms, 72 k-points, 576-point k-mesh for the density of states): 32 s on 16 vCPUs (AMD EPYC).", "Together these used 4.3 vCPU-hours."]}}